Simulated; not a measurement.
{"formula": "BaSrPbBr6", "space_group": "P-31c", "property": "Bader charges", "method": {"name": "r²SCAN+rVV10, with Bader's analysis of the density", "program": "our DFT code", "known_error": "In our tests on over 100 crystals, our DFT code's and VASP's mean charges of an element differed by 0.01 e in the median, and by about 0.3 e at most, in perchlorates, where our DFT code's match a calculation with all the electrons."}, "notes": ["A Bader charge is not an oxidation state: in a salt it's usually smaller, and in an alloy it also counts how the atoms share the space.", "Our own script averages the atoms' charges, and gives any maximum of the density on a bond between two like atoms of a non-metal or metalloid to those atoms.", "The values leave out spin–orbit coupling.", "The remaining notes are on the crystal's structure and ground state.", "Without spin–orbit coupling, the gap in r²SCAN+rVV10 of a halide of Tl or Pb is typically about 10% too narrow.", "With spin–orbit coupling a gap in r²SCAN+rVV10 is usually too narrow, so it needn't be nearer the real one than the gap without."], "structure": {"cell": {"a": 7.737, "c": 13.553}, "sites": [["Ba", "2b", 0, 0, 0], ["Sr", "2c", "1/3", "2/3", 0.25], ["Pb", "2d", "2/3", "1/3", 0.25], ["Br", "12i", 0.0012, 0.3531, 0.6253]], "relaxed_in": "r²SCAN+rVV10", "starting_structure": "a calculated one from the Alexandria database"}, "values": {"mean_charges_e": {"Ba": 1.59, "Sr": 1.59, "Pb": 1.22, "Br": -0.73}, "mean_basin_volumes_Å3": {"Ba": 29.1, "Sr": 19.5, "Pb": 25.2, "Br": 44.9}}, "ground_state": {"method": "r²SCAN+rVV10", "program": "our DFT code", "energy_above_hull_meV_per_atom": 79, "magnetic_order": "none"}, "notes_on_the_results": {"notes": ["The basins leave out 2% of the cell, where the density is under 0.001 electrons per bohr³."]}, "run_times": {"this_property": ["Our DFT code, r²SCAN+rVV10 single point with Bader charges (18 atoms, 75 k-points): 13 s on 16 vCPUs (Intel Xeon)."]}}